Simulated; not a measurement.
{"formula": "MnTe2", "space_group": "Pa-3", "property": "altermagnetism and spin splitting", "method": {"name": "r²SCAN+rVV10", "program": "The DFT code and BoltzTraP2 26.3.1", "known_error": "Its classing of a given order agreed with a second analysis for all 137 antiferromagnets in our tests, and r²SCAN overstated the largest splitting by 40% in the one metal that we set against photoemission (Yang et al., arXiv:2405.12575)."}, "notes": ["A mean splitting is over a k-mesh with points where symmetry allows no splitting, which in our tests made it typically 5% too low, and can hide most of a small one.", "The search can miss an order that alternates from cell to cell, which would be no altermagnet. In our tests on 166 altermagnets that such a search had put below all other sorts of order, a missed one cut that lead by over 25% in a quarter of them, and lay below the altermagnet in two.", "The remaining notes are on the crystal's structure and ground state.", "r²SCAN+rVV10 can give a metal moments that are too large, or that the real one lacks, and can choose the wrong order.", "r²SCAN's large moments on Mn made several metals' volumes over 5% too large in our tests."], "caution": "The crystal's structure or ground state is in some doubt; see the notes after the results.", "structure": {"cell": {"a": 6.898}, "sites": [["Mn", "4a", 0, 0, 0], ["Te", "8c", 0.3837, 0.3837, 0.3837]], "relaxed_in": "r²SCAN+rVV10", "starting_structure": "a measured one from the Crystallography Open Database"}, "values": {"is_altermagnet": true, "largest_spin_moment_within_a_sphere_μB": 4.36, "wave_type": "d", "mean_splitting_in_the_top_1_eV_of_filled_states_eV": 0.05, "mean_splitting_in_the_bottom_1_eV_of_empty_states_eV": 0.063, "largest_splitting_in_those_filled_states_eV": 0.268, "largest_spin_polarisation_of_a_current_percent": 15, "is_clearly_below_other_sorts_of_order": false, "best_other_order_less_best_altermagnet_meV_per_magnetic_atom": 0.2}, "measured": ["Measured: ordered moment 5 μB (pyrite, for Mn)."], "ground_state": {"method": "r²SCAN+rVV10", "program": "dft", "energy_above_hull_meV_per_atom": 0, "magnetic_order": "antiferromagnetic"}, "notes_on_the_results": {"notes": ["In the calculated order, spins are opposed in 2/3 of the Mn–Mn pairs at 4.88 Å and in none at 6.90 Å. The real crystal's pattern can be another.", "It is an altermagnet, of d-wave type. No translation or inversion takes one spin's atoms to the other's, but a twofold screw rotation does. So the two spins' bands are split, with a sign that changes across two surfaces through Γ. Of the orders that were searched, the best that isn't an altermagnet lies within 4 meV per Mn of it, which is too close to rank. That compares the best order of each sort on the structure and k-points of the search's rougher runs, and so leaves out what each gains by relaxing.", "The splittings leave out spin–orbit coupling, and are between each band and the same band of the other spin at its k-point. The largest splitting found in the top 1 eV of the filled states is 0.27 eV, between −0.81 and −0.54 eV from the Fermi level, at a point near k = (0.25, 0.25, 0). Bands are paired in order of energy, which understates a splitting where they cross. By BoltzTraP2, at 300 K and with one relaxation time for both spins, a current is polarised by up to 15%, one way along [3 2 0] and the other way along [3 −2 0]. Here k is in the reciprocal axes of the conventional cell.", "The remaining notes are on the crystal's structure and ground state.", "In its magnetic order, a distortion strains the crystal by up to 0.3%, which is averaged out in the structure that is given.", "The ground state's bands, in r²SCAN+rVV10, touch or overlap only slightly, and that functional can close a real gap."]}, "run_times": {"this_property": ["BoltzTraP2, band interpolation and Boltzmann transport for one spin (12 atoms, 5 bands, 198 irreducible k-points): 2 s on 16 vCPUs (AMD EPYC)."]}}